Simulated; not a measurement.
{"formula": "MgRhPdSn", "space_group": "F-43m", "property": "Mössbauer parameters", "of": {"nucleus": "119Sn"}, "method": {"name": "r²SCAN", "program": "dft", "known_error": "In our tests its isomer shifts missed 27 measured ones by 0.12 mm/s on average, and its splittings were typically a quarter off, and too large for tin(II)."}, "notes": ["The parameters are for atoms at rest. Velocities are for the γ ray of 23.87 keV.", "The isomer shift is against CaSnO₃ or SnO₂, from the density at the nucleus by a straight line that is fitted to the measured shifts of 27 sites. How well it ranks similar crystals hasn't been tested.", "The values leave out spin–orbit coupling."], "structure": {"cell": {"a": 6.364}, "sites": [["Mg", "4a", 0, 0, 0], ["Rh", "4c", 0.25, 0.25, 0.25], ["Pd", "4d", 0.75, 0.75, 0.75], ["Sn", "4b", 0.5, 0.5, 0.5]], "relaxed_in": "r²SCAN", "starting_structure": "a calculated one from the Alexandria database"}, "values": {"sites": {"Sn": {"isomer_shift_mm_per_s": 1.29, "quadrupole_splitting_mm_per_s": 0}}}, "ground_state": {"method": "r²SCAN", "program": "dft", "energy_above_hull_meV_per_atom": 45, "magnetic_order": "none"}, "notes_on_the_results": {"notes": ["By Löwdin's projections, Sn's valence shell holds 1.38 s and 3.12 p electrons. These counts move charge from anions to cations, so they compare only between sites with like neighbours, and to about 0.03 electron. In a few test crystals an s electron was worth about +3.6 mm/s of shift, and a p electron −0.4."]}, "run_times": {"this_property": ["r²SCAN single point with electric field gradients, 2 runs (4 atoms): 16 s (18×18×18 k-mesh) and 32 s (25×25×25 k-mesh) on 4 vCPUs (AMD EPYC).", "r²SCAN single point (4 atoms, 15×15×15 k-mesh): 12 s on 4 vCPUs (AMD EPYC).", "Together these used 4.0 vCPU-minutes."]}}